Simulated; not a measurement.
{"material": "amorphous Al₇₅Y₁₃.₃Ni₁₁.₇", "nominal_atomic_percent": {"Al": 75.0, "Ni": 11.7, "Y": 13.3}, "how_its_cells_were_made": "The learned potential PET-MAD-S 1.6 cooled 6 melts of about 99 atoms (starting temperature 1700 to 2100 K) at 19 to 23 K/ps, with its pressure corrected to DFT's, to 45% of their starting temperature, and then to 300 K in a few ps. VASP, in r²SCAN at one k-point, without spin, then relaxed each glass's atoms and volume at 0 K. So fast a quench leaves more disorder than a real glass has, and the composition may really crystallise or unmix.", "cell": "Number 6 of 6. One cell's values scatter about the glass's.", "atoms_in_the_cell": {"Al": 75, "Ni": 12, "Y": 13}, "structure": {"method": "A learned potential's quench, relaxed in r²SCAN by VASP.", "cubic_cell_side_angstrom": 12.023, "positions_angstrom": {"Al": [[3.51, 10.29, 6.61], [6.21, 10.89, 5.75], [9.43, 4.64, 4.73], [5.22, 4.94, 11.49], [11.46, 11.57, 5.53], [0.22, 4.17, 11.17], [2.73, 2.61, 3.09], [0.06, 9.23, 0.98], [5.97, 1.47, 0.48], [2.52, 10.04, 0.37], [5.21, 10.66, 0.19], [1.94, 1.04, 5.9], [5.11, 3.16, 8.31], [8.27, 7.57, 8.9], [6.54, 9.81, 9.85], [7.0, 1.09, 7.5], [9.78, 0.28, 3.47], [0.1, 1.73, 9.99], [0.09, 11.43, 11.48], [8.0, 2.56, 3.43], [8.82, 10.57, 5.2], [11.2, 7.29, 8.76], [7.71, 11.61, 11.66], [7.85, 9.99, 7.66], [2.57, 8.29, 8.41], [8.01, 9.01, 2.9], [3.75, 0.61, 1.54], [2.13, 2.49, 0.33], [6.78, 6.74, 1.6], [11.66, 4.62, 8.16], [7.48, 8.9, 0.1], [0.97, 8.87, 6.19], [5.57, 6.31, 4.41], [11.35, 5.83, 3.5], [11.13, 6.7, 6.03], [11.77, 1.8, 7.3], [2.85, 5.41, 0.7], [9.78, 0.64, 10.43], [11.59, 6.84, 11.58], [3.78, 7.76, 2.04], [9.77, 2.19, 5.68], [8.68, 1.82, 0.91], [6.64, 5.52, 8.72], [9.71, 11.98, 7.61], [1.06, 7.04, 2.16], [4.1, 5.29, 6.51], [8.99, 6.65, 3.1], [9.74, 7.95, 0.98], [3.81, 2.89, 5.75], [1.56, 6.21, 7.13], [10.46, 9.33, 7.04], [10.9, 2.67, 3.18], [5.69, 0.43, 9.96], [0.75, 4.16, 1.97], [7.63, 6.14, 11.17], [1.69, 6.17, 10.12], [3.3, 7.65, 5.41], [3.87, 10.33, 9.54], [5.26, 3.6, 3.43], [3.77, 0.68, 8.03], [6.84, 3.93, 1.26], [0.92, 8.91, 10.42], [9.21, 5.29, 7.44], [4.25, 2.53, 10.71], [5.23, 9.11, 4.1], [3.98, 5.65, 9.09], [9.52, 2.69, 8.42], [2.04, 9.26, 3.5], [5.68, 1.36, 4.96], [9.82, 5.16, 10.08], [9.78, 10.82, 1.22], [2.94, 5.41, 3.65], [3.72, 11.7, 4.15], [11.43, 1.96, 0.65], [2.55, 0.4, 10.63]], "Ni": [[1.91, 7.62, 0.1], [7.31, 4.98, 3.39], [3.91, 10.27, 2.25], [7.94, 0.77, 5.19], [7.92, 11.79, 9.27], [5.57, 11.12, 7.99], [5.91, 8.95, 1.81], [1.67, 10.89, 5.17], [1.16, 6.97, 4.63], [4.83, 5.52, 2.11], [4.39, 3.21, 1.07], [10.18, 2.88, 10.85]], "Y": [[5.39, 8.07, 7.43], [0.79, 3.89, 5.28], [9.88, 9.67, 10.26], [0.9, 12.0, 2.53], [4.59, 7.78, 11.16], [6.95, 3.82, 6.1], [7.37, 2.98, 10.34], [10.95, 9.05, 3.8], [6.73, 11.65, 2.72], [0.86, 11.16, 8.34], [2.18, 3.22, 8.47], [8.14, 7.56, 5.73], [9.75, 4.7, 1.04]]}}, "density": {"method": "The volume that VASP's r²SCAN gave after the learned potential's quench.", "known_error": "Against 31 measured amorphous metals it was 3% high on average, and its root-mean-square error in a change was 9%.", "g_per_cm3": 3.71}, "resistivity": {"method": "Calculated by the Kubo–Greenwood formula, in r²SCAN without spin, by our plane-wave PAW DFT code, at 500 eV on a shifted 3×3×3 mesh. The formula's delta function is broadened to a half-width of 0.1 eV at 1/e of its height. The conductivity is averaged over the axes. The structure is VASP's relaxed one, with no thermal motion, so the temperature enters only by the Fermi function. Spin–orbit coupling, localisation beyond the cell, and a real sample's impurities, voids and surfaces are left out.", "known_error": "It narrowly missed our bar on 93 measured amorphous metals with under 40% of Mn, Fe and Co. It was about 10% low on average, and the root-mean-square error of the logarithm was 26% (32% among films), against 53% for one constant. By a split made afterwards, the 71 that are based on transition metals give 21% against 28%, with 83% of clearly different pairs in the right order, where our bar is 85%. All ten that measure over 300 µΩ cm came out at 0.4 to 0.7 of that. Only one of the 93 held nitrogen, and none was a boride or phosphide of an early transition metal.", "at_300_k_microohm_cm": 104.0, "at_other_broadenings_microohm_cm": {"0.05 eV": 93.7, "0.2 eV": 110.0, "0.4 eV": 109.0}, "notes_on_the_results": {"cautions": ["Among the checked alloys that were calculated at 100 to 200 µΩ cm, one constant did as well as this method (22%), so a small difference from another such alloy may not be real."]}}, "density_of_states": {"method": "Our sums over the same levels, in r²SCAN without spin, by our plane-wave PAW DFT code, each broadened by exp(−x²/s²) with s = 0.15 eV, and counting both spins.", "known_error": "It wasn't checked against measurements. A measured Sommerfeld coefficient is larger than the bare one, by the electrons' coupling to vibrations and spins.", "at_the_fermi_level_per_ev_and_atom": 0.38}, "run_times": ["r²SCAN ground state and Kubo–Greenwood sums in our DFT code (100 atoms): 87 s on 16 vCPUs (AMD EPYC)."]}